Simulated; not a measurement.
{"step": "CH3CH* → CH3* + CH*", "face": "TiSi(210)", "about": "Part of a network of reactions for the thermal atomic layer deposition of TiSi on itself. The slab was cut from the crystal at rev-vdW-DF2's lattice (a = 6.520, b = 3.632, c = 4.994 Å), and is 8.2 Å thick, with its lowest 56% of atoms held and Si outermost. In rev-vdW-DF2 it had the lowest surface energy of 38 endings of 9 low-index faces that aren't polar, each in its smallest cell, at chemical potentials midway between those of the film's equilibria with its two neighbouring solids. In rev-vdW-DF2's tests of this slab with Cl, CO and an adatom, a finer k-mesh than the energies' moved an energy of adsorption by up to 0.005 eV (0.3%), a wider cell (where the site was the same) by 0.006 eV (0.4%), and more held layers by 0.03 eV (1.6%), where the percentages are of those energies' mean size.", "method": "Plane-wave PAW DFT in our DFT code. rev-vdW-DF2 made the structures and vibrations, from starts that learned potentials proposed, and r²SCAN+rVV10, optB88-vdW and RPBE are single points on those structures. optB88-vdW is close kin to rev-vdW-DF2, so their agreement shows little, and RPBE has no dispersion, so it binds large fragments too weakly. A star marks what is adsorbed. Each fragment is alone in its cell on a clean face, where a film that grows is crowded and rough. Energies are electronic, with no zero-point energy unless they say so. The slab is Ti32Si32, with its lowest 36 atoms held, in a cell of 0.97 nm² by 25 Å, with a dipole correction. Its k-mesh is 2×2 shifted for structures and 3×3 shifted for energies, which are extrapolated from a Gaussian smearing of 0.2 eV. Each energy had a search for lower electronic states. rev-vdW-DF2's also tested for a magnet, and the other methods have spin only where it found one. Wavenumbers are with the slab held still, so by the reduced mass the stretch of a bond to one of its atoms is too low, by up to about half where that atom is much the lighter. Reactants and products are each at their lowest found, and apart, from runs that aren't among those timed here. Atoms count as bonded within 1.22 times the sum of their covalent radii plus 0.1 Å, and hollows of different stacking aren't told apart.", "search": "The learned potential PET-MAD began 18 scans and 40 guesses with the bonds half made, and refined the lowest, which it also tried at 24 other places. Another learned potential climbed from 32 copies of the lowest tops. DFT tried 3 of the lowest paths, and a lower one may exist. Moves between sites and conformers are taken to be faster than the step. One calculator jumped between all these structures, which is the likely cause of any warning on its trajectory's energy.", "known_errors": ["Against 15 barriers of small molecules on Ru, Rh, Ir and NiAl, derived from measurements (three are those of functionals that match molecular beams, one of them RPBE), the mean absolute error was 0.41 eV (46% of the mean size) in rev-vdW-DF2, 0.50 (55%) in r²SCAN+rVV10, 0.35 (39%) in optB88-vdW and 0.16 (18%) in RPBE. On average rev-vdW-DF2 put the 7 from the gas 0.56 eV (77%) too low, the 5 splittings on the surface 0.29 eV (31%) too low and the 3 recombinations 0.28 eV (22%) too high. In rev-vdW-DF2, 29 differences between them of over 0.2 eV (0.87 on average) were 58% off, and 86% had the right sign. So rev-vdW-DF2 missed our pass mark (0.2 eV and 25%, with differences under 50% off and 85% right in sign). RPBE met it. Trends between faces are barely tested. No measured case had a halogen, a precursor or a large ligand, or was on Mo or a silicide.", "A random 162 steps were searched again on PET-MAD alone, about three times as hard and from another seed. In rev-vdW-DF2 its top was over 0.1 eV lower (about 14% of a typical barrier) in 24, and that much higher in 11. Only 10 of the lower ones were converged saddles that lead to the products, and those were at most 0.5 eV lower.", "As a test of the program alone, VASP made r²SCAN+rVV10 single points on the same structures for 1099 steps of smaller fragments without spin. Its barriers differed from our DFT code's by a mean 0.004 eV (0.6% of their mean size), and by at most 0.03."], "outcome": "The top is a saddle that was converged on DFT's forces, with a negative curvature along its mode. DFT relaxations from its two sides gave the structures before and after it. Those could stop at 0.05 eV/Å, so either may be a shelf and no true minimum.", "top_above_the_reactants_eV": {"rev-vdW-DF2": 1.71, "r²SCAN+rVV10": 1.76, "optB88-vdW": 1.64, "RPBE": 1.65, "range": "0.12 eV, 7% of their mean size (0.12 eV without RPBE)"}, "reaction_energy_eV": {"rev-vdW-DF2": 0.56, "r²SCAN+rVV10": 0.52, "optB88-vdW": 0.55, "RPBE": 0.63, "range": "0.11 eV, 19% of their mean size (0.04 eV without RPBE)", "signs": "agree"}, "rates": {"about": "By transition-state theory, at kT/h over the highest in free energy of the top and the two sides, with no tunnelling, diffusion or count of equivalent paths. Where two fragments meet, a constant is per site, and is to be multiplied by both coverages. The adsorbate's atoms vibrate harmonically on a rigid slab, with imaginary modes and those under 50 cm⁻¹ raised to that, which understates the entropy of what is loosely bound.", "°C": [200, 300, 400], "forward": {"rev-vdW-DF2_zero_point_change_to_the_top_eV": -0.11, "rev-vdW-DF2_prefactor_over_the_top_at_300_°C_per_s": "4.1e+13", "log10_rate_constant_per_s": {"rev-vdW-DF2": [-3.5, -0.4, 1.8], "r²SCAN+rVV10": [-4.0, -0.9, 1.4], "optB88-vdW": [-2.8, 0.2, 2.3], "RPBE": [-2.9, 0.1, 2.2], "range": [1.2, 1.1, 0.9], "range_without_RPBE": [1.2, 1.1, 0.9]}}, "backward": {"rev-vdW-DF2_zero_point_change_to_the_top_eV": -0.01, "rev-vdW-DF2_prefactor_over_the_top_at_300_°C_per_s": "3.2e+13", "log10_rate_constant_per_s": {"rev-vdW-DF2": [1.4, 3.5, 5.1], "r²SCAN+rVV10": [0.4, 2.7, 4.4], "optB88-vdW": [1.9, 4.0, 5.5], "RPBE": [2.7, 4.7, 6.0], "range": [2.3, 2.0, 1.6], "range_without_RPBE": [1.5, 1.3, 1.1]}}}, "in_rev-vdW-DF2": {"apart": {"CH3CH*": "C to 1 Si and 2 Ti; H to 1 Ti (×2); C to 1 Ti", "CH3*": "C to 1 Si and 2 Ti; H to 1 Ti", "CH*": "C to 1 Si and 2 Ti"}, "along_the_path": {"before": {"eV_against_the_top_on_the_structures_mesh": -1.47, "parting_C1–C3_Å": 1.51, "bonded": "C to 1 Si and 2 Ti; H to 1 Ti (×2); C to 1 Ti"}, "top": {"eV_against_the_top_on_the_structures_mesh": 0.0, "parting_C1–C3_Å": 2.21, "bonded": "C to 1 Si and 2 Ti; C to 1 Ti"}, "after": {"eV_against_the_top_on_the_structures_mesh": -0.31, "parting_C1–C3_Å": 2.99, "bonded": "C to 1 Si and 2 Ti; C to 1 Ti"}}, "at_the_top": {"bonds_to_the_slab_Å": {"C1–Si(s)": [1.84], "C1–Ti(s)": [2.08, 2.3], "C3–Ti(s)": [2.21]}, "own_bonds_Å": {"C1–H2": 1.09, "C3–H4": 1.11, "C3–H5": 1.1, "C3–H6": 1.09}, "bader_charge_e": -1.51, "bader_charges_e": {"C1": -1.3, "H2": 0.06, "C3": -0.32, "H4": -0.0, "H5": 0.02, "H6": 0.03}, "work_function_eV": {"clean": 4.59, "with_it": 4.36}, "d_band_centre_of_the_bonded_atoms_when_clean_eV": 1.05, "largest_move_of_a_slab_atom_Å": 0.32, "wavenumbers_cm-1": "418i 94 122 223 294 400 510 601 640 700 944 1092 1349 1379 2817 3010 3045 3084", "structure_Å": "C1 0.00 0.00 0.90; H2 -0.32 -0.26 1.91; C3 1.75 0.70 2.06; H4 2.80 1.06 1.92; H5 1.19 1.44 2.64; H6 1.80 -0.27 2.56; Ti(s) -0.13 -1.20 -0.79; Ti(s) 1.74 1.10 -0.11; Si(s) -0.98 1.26 -0.02"}}, "run_times": ["a search for a fragment's poses with the learned potential PET-MAD (70 atoms): 101 s on 16 vCPUs (AMD EPYC).", "a search for a step's saddles with the learned potential PET-MAD (70 atoms): 913 s on 16 vCPUs (AMD EPYC).", "rev-vdW-DF2 search for a saddle and its ends in our DFT code, with the learned potential PET-MAD choosing the steps, 2 runs (70 atoms): 465 to 671 s each on 16 vCPUs (Intel Xeon).", "rev-vdW-DF2 relaxation of a slab in our DFT code (64 atoms): 52 s on 16 vCPUs (Intel Xeon).", "rev-vdW-DF2 single point on a slab in our DFT code, with a search for lower electronic states, 3 runs (64 to 70 atoms): 60 to 361 s each on 16 vCPUs (AMD EPYC, Intel Xeon).", "r²SCAN+rVV10 single point on a slab in our DFT code, with a search for lower electronic states, 2 runs (64 to 70 atoms): 215 to 346 s each on 16 vCPUs (Intel Xeon).", "optB88-vdW single point on a slab in our DFT code, with a search for lower electronic states, 2 runs (64 to 70 atoms): 31 to 72 s each on 16 vCPUs (AMD EPYC, Intel Xeon).", "RPBE single point on a slab in our DFT code, with a search for lower electronic states, 2 runs (64 to 70 atoms): 32 to 37 s each on 16 vCPUs (Intel Xeon).", "searches for saddles and their ends with a learned potential, and not DFT (70 atoms): 26 s on one shared H100.", "rev-vdW-DF2 force constants of an adsorbate by finite differences in our DFT code (70 atoms): 791 s on 16 vCPUs (Intel Xeon)."]}